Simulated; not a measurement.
{"formula": "C17H15N2O2", "space_group": "Cc", "property": "relaxed structure and formation energy", "method": {"name": "r²SCAN+rVV10", "program": "dft", "known_error": "On molecular and organic crystals with hydrogen in our tests, none with a Hubbard U, it put 14 formation energies 0.1 eV per atom below their measured enthalpies, and made volumes 5% too small, on average. Its competing phases and elements may have used any of our builds. Put on one zero, their energies agreed within 0.13 meV per atom in nine of ten, but about one magnetic run in fifty ended in another state."}, "notes": ["The hull is built from a list of measured and predicted phases of these elements, in the same method. Most of those were relaxed by a learned potential and then loosely by DFT, which in a few left the potential's cell as it was.", "The formation energy leaves out zero-point energy, which matters with so much hydrogen.", "The cohesive energy is relative to free atoms, and not to free molecules.", "An organic compound can lie far above the hull and still keep, since its bonds change only over high barriers.", "The groups are judged by their atoms' distances, and leave out bonds to metals.", "A label such as C1 counts that element's sites, in the structure's order.", "The formation energy is relative to graphite, H₂ molecules, O₂ molecules and N₂ molecules.", "Our list of phases has no other structure of this formula, so none was compared.", "r²SCAN+rVV10 can choose the wrong magnetic order, or give one to a crystal that really has none."], "caution": "Some of these results are doubtful; see the notes after them.", "values": {"formation_energy_eV_per_atom": -0.036, "energy_above_hull_meV_per_atom": 271, "cohesive_energy_eV_per_atom": 5.07, "band_gap_eV": 1.04, "gap_is_direct": false, "least_direct_gap_eV": 2.01, "density_g_per_cm3": 1.46, "volume_Å3_per_atom": 8.81, "magnetic_order": "ferromagnetic", "kind_of_order_is_decided_in_this_method": false, "net_moment_μB_per_formula_unit": 1.0, "covalent_groups_of_non_metals_per_formula_unit": {"C17H15N2O2": 1}, "dimensions_of_bonding": 0, "is_polar": true, "nearest_neighbours_Å": {"C–H": 1.07, "O–N": 1.28, "C–O": 1.36, "C–C": 1.37, "C–N": 1.38}, "neighbours": {"C1 and C2": "1 H at 1.07 to 1.08 Å, 1 C at 1.37 Å and 1 N at 1.38 Å (C–C–N 108°)", "C3, C4, C7, C8, C9, C10, C13, C14, C15 and C16": "1 H at 1.08 Å and 2 C at 1.37 to 1.42 Å (C–C–C 107 to 121°)", "C5": "3 H at 1.09 Å and 1 O at 1.43 Å", "C6": "1 O at 1.36 Å and 2 C at 1.40 Å", "C11, C12 and C17": "2 C at 1.40 Å and 1 N at 1.41 Å", "H1, H2, H3, H4, H5, H6, H7, H8, H9, H10, H11, H12, H13, H14 and H15": "1 C at 1.07 to 1.09 Å", "O1": "2 C at 1.36 and 1.43 Å (117° apart)", "O2": "1 N at 1.28 Å", "N1": "1 O at 1.28 Å and 2 C at 1.41 Å", "N2": "3 C (2 at 1.38 and 1 at 1.41 Å)"}, "lowest_mixture_of_other_formulas": [{"formula": "C", "share_of_atoms": 0.438}, {"formula": "NH3·H2O", "space_group": "Pbca", "share_of_atoms": 0.389, "formation_energy_eV_per_atom": -0.675}, {"formula": "CH4", "space_group": "I-43m", "share_of_atoms": 0.174, "formation_energy_eV_per_atom": -0.258, "structure_is_from": "the Materials Project"}], "energy_above_that_mixture_meV_per_atom": 271}, "structure": {"cell": {"a": 29.667, "b": 7.016, "c": 6.094, "beta": 90.49}, "sites": [["C", "4a", 0, 0.1505, 0], ["C", "4a", 0.0294, 0.3355, 0.2648], ["C", "4a", 0.0447, 0.176, 0.9528], ["C", "4a", 0.0633, 0.294, 0.12], ["C", "4a", 0.1403, 0.1706, 0.5625], ["C", "4a", 0.1941, 0.2541, 0.8371], ["C", "4a", 0.2027, 0.3405, 0.0402], ["C", "4a", 0.2292, 0.1669, 0.7234], ["C", "4a", 0.2456, 0.3384, 0.1301], ["C", "4a", 0.2724, 0.1678, 0.8121], ["C", "4a", 0.2809, 0.2532, 0.0152], ["C", "4a", 0.3646, 0.2424, 1.0023], ["C", "4a", 0.3685, 0.3158, 0.7901], ["C", "4a", 0.403, 0.1737, 0.111], ["C", "4a", 0.4099, 0.318, 0.688], ["C", "4a", 0.4445, 0.1774, 1.009], ["C", "4a", 0.4483, 0.2485, 0.7954], ["H", "4a", 0.0299, 0.4229, 0.41], ["H", "4a", 0.0616, 0.115, 0.8136], ["H", "4a", 0.0974, 0.3462, 0.1305], ["H", "4a", 0.1051, 0.2016, 0.5274], ["H", "4a", 0.1451, 0.0165, 0.5777], ["H", "4a", 0.1613, 0.2244, 0.4292], ["H", "4a", 0.1753, 0.4113, 0.1237], ["H", "4a", 0.2236, 0.0981, 0.5666], ["H", "4a", 0.2525, 0.4024, 0.2884], ["H", "4a", 0.2992, 0.0985, 0.7234], ["H", "4a", 0.3396, 0.3734, 0.7037], ["H", "4a", 0.3998, 0.1188, 0.276], ["H", "4a", 0.4115, 0.3744, 0.5231], ["H", "4a", 0.4739, 0.127, 0.0978], ["H", "4a", 0.4744, 0.4297, 0.4149], ["O", "4a", 0.1509, 0.2645, 0.7639], ["O", "4a", 0.3254, 0.2475, 0.3288], ["N", "4a", 0.3238, 0.2468, 0.118], ["N", "4a", 0.4905, 0.2526, 0.6913]], "relaxed_in": "r²SCAN+rVV10", "before_relaxation": {"source": "a measured one from the Crystallography Open Database", "space_group": "Cc", "cell": {"a": 30.002, "b": 7.359, "c": 6.205, "beta": 90.47}, "sites": [["C", "4a", 0, 0.1517, 0], ["C", "4a", 0.0276, 0.3358, 0.2472], ["C", "4a", 0.0432, 0.1783, 0.9528], ["C", "4a", 0.0607, 0.2962, 0.1084], ["C", "4a", 0.1426, 0.1745, 0.5554], ["C", "4a", 0.1965, 0.2525, 0.8259], ["C", "4a", 0.2049, 0.3371, 0.0227], ["C", "4a", 0.2308, 0.1688, 0.7179], ["C", "4a", 0.247, 0.3355, 0.1103], ["C", "4a", 0.2734, 0.1682, 0.8063], ["C", "4a", 0.2816, 0.2513, 0.0027], ["C", "4a", 0.3654, 0.2439, 0.9893], ["C", "4a", 0.3692, 0.3173, 0.7846], ["C", "4a", 0.4026, 0.1738, 0.0926], ["C", "4a", 0.41, 0.3187, 0.684], ["C", "4a", 0.4434, 0.1777, 0.9933], ["C", "4a", 0.4478, 0.2487, 0.7867], ["H", "4a", 0.0302, 0.411, 0.3671], ["H", "4a", 0.0586, 0.1275, 0.8381], ["H", "4a", 0.0898, 0.3396, 0.1152], ["H", "4a", 0.1117, 0.1942, 0.5211], ["H", "4a", 0.1481, 0.0466, 0.5695], ["H", "4a", 0.1607, 0.223, 0.4423], ["H", "4a", 0.1819, 0.395, 0.0951], ["H", "4a", 0.2254, 0.1128, 0.5859], ["H", "4a", 0.2524, 0.3912, 0.2425], ["H", "4a", 0.2965, 0.1118, 0.7334], ["H", "4a", 0.3443, 0.3655, 0.7152], ["H", "4a", 0.4001, 0.124, 0.2297], ["H", "4a", 0.4124, 0.3669, 0.546], ["H", "4a", 0.4683, 0.1323, 0.065], ["H", "4a", 0.4802, 0.4199, 0.421], ["O", "4a", 0.1533, 0.2631, 0.7528], ["O", "4a", 0.3262, 0.2469, 0.3094], ["N", "4a", 0.3246, 0.2466, 0.1025], ["N", "4a", 0.4897, 0.2531, 0.6824]]}}, "measured": ["Measured at 298 K: a = 30.002 Å, b = 7.359 Å, c = 6.205 Å and β = 90.47° (Journal of Organic Chemistry, 2006; COD 4022142). The relaxed volume is 7.4% smaller. In the measured cell, the relaxed fractional coordinates put every atom but H within 0.10 Å of its measured place, and every H within 0.26 Å. A measured place of H is often rough, above all where it was found with X-rays, which hardly see H and put it too near the atom that it is bonded to."], "notes_on_the_results": {"notes": ["DFT reaches this structure both by itself and after a learned potential has taken the relaxation's first steps. No distortion of lower symmetry was looked for, except any that an order of spins or orbitals brings, so the crystal may be unstable against one.", "Its volume ends 7% smaller than in the measured structure from which it began. The calculation leaves out thermal and zero-point expansion.", "The strongest bonds, judged by their lengths, form separate C₁₇H₁₅O₂N₂ groups, and the shortest contact between those is H–H at 2.26 Å. Between atoms other than H it is C–O at 3.11 Å.", "The magnetic order is undecided, since the lowest states are too close to rank with confidence.", "The gap depends on the order: in r²SCAN+rVV10 and on the same k-points, another state, with opposed spins and no net moment, has a gap that is 0.07 eV wider.", "The band gap runs from the top of the valence bands at Γ in the majority spin to the bottom of the conduction bands at the zone-boundary point k = (0.5, 0.5, 0) in the other. The least direct gap within one spin lies at Γ. Here k is in the reciprocal axes of the conventional cell.", "Where a spin is spread over several atoms, as here, the gap in r²SCAN+rVV10 was typically about half of HSE06's in our tests."]}, "run_times": {"relaxation_and_ground_state": ["The learned potential PET-MAD, first guess at the structure, which DFT may not use (72 atoms): 44 s on 4 vCPUs (AMD EPYC).", "r²SCAN+rVV10 single point, 15 runs: from 10 s (72 atoms, 12 k-points, light settings) to 1.9 min (144 atoms, 24 k-points, spin-polarised, light settings) on 16 vCPUs, summing to 10 min.", "r²SCAN+rVV10 relaxation, 4 runs (72 atoms, spin-polarised): from 62 s (12 k-points, 9 steps) to 2.5 min (60 k-points, 4 steps) on 16 vCPUs (Intel Xeon), summing to 6.5 min.", "r²SCAN+rVV10 single point with band energies, 2 runs (72 atoms, 60 k-points, spin-polarised): 73 s (bands at 22 k-points) and 2.1 min (bands at 44 k-points) on 16 vCPUs (Intel Xeon).", "Together these used 5.4 vCPU-hours."]}}